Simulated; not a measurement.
{"formula": "YCuHfS4", "space_group": "Imma", "property": "band gap", "method": {"name": "HSE06, without phonons or spin–orbit coupling, but for the values that name the coupling", "program": "dft", "known_error": "In our tests on nine compounds of Cu with an early transition metal, HSE06 was usually too wide, by 0.3 eV on average, and in two such oxides of Ag it was within 0.25."}, "notes": ["The change that spin–orbit coupling makes to the gap is from HSE06 made self-consistent with it."], "values": {"band_gap_eV": 0.99, "gap_type": "direct", "valence_top_at": "Γ", "conduction_bottom_at": "Γ", "least_direct_gap_eV": 0.99, "band_gap_with_spin_orbit_eV": 0.99, "least_direct_gap_with_spin_orbit_eV": 0.99}, "structure": {"cell": {"a": 7.431, "b": 7.594, "c": 10.681}, "sites": [["Y", "4a", 0, 0, 0], ["Cu", "4e", 0, 0.25, 0.6212], ["Hf", "4c", 0.25, 0.25, 0.25], ["S", "8h", 0, 0.0138, 0.2552], ["S", "8i", 0.244, 0.25, 0.4873]], "relaxed_in": "r²SCAN", "starting_structure": "a calculated one from the Alexandria database"}, "ground_state": {"method": "r²SCAN", "program": "dft", "energy_above_hull_meV_per_atom": 10, "band_gap_eV": 0.27, "band_gap_with_spin_orbit_eV": 0.27, "magnetic_order": "none"}, "notes_on_the_results": {"notes": ["The coupling changes the ground state's gap, and its direct gaps on average, by so little that the bands are taken not to be inverted by it."]}, "run_times": {"this_property": ["HSE06 single point with band energies, 4 runs (14 atoms): from 28 s (3×3×3 k-mesh, bands at 2 k-points) to 43 s (48 k-points, bands at 4 k-points) on 16 vCPUs (AMD EPYC), summing to 2.2 min.", "HSE06 single point, 2 runs (14 atoms): 50 s (3×3×3 k-mesh) and 72 s (48 k-points) on 16 vCPUs (AMD EPYC).", "HSE06+SOC single point (14 atoms, 48 k-points): 2.8 min on 16 vCPUs (AMD EPYC).", "HSE06+SOC single point with band energies (14 atoms, 48 k-points, bands at 4 k-points): 3.4 min on 32 vCPUs (AMD EPYC).", "Together these used 3.7 vCPU-hours."]}}